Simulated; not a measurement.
{"formula": "Te2SO4F6", "space_group": "P2_12_12_1", "property": "infrared spectrum", "method": {"name": "r²SCAN, from the harmonic vibrations at Γ and the Born charges", "program": "dft", "known_error": "In our tests of r²SCAN on 200 measured infrared and Raman lines of 41 crystals, half of the frequencies were within 1.6% and nine in ten within 7%, soft ones worst, but no intensity was compared with a measurement."}, "notes": ["By symmetry, the optical modes are 39A, seen in Raman spectra alone; and 38B1 + 38B2 + 38B3, seen in both Raman and infrared spectra.", "Only a few kinds of bond are examined in naming a mode's motion, so it may also stretch others.", "The lines are at their harmonic, transverse frequencies. Stability away from Γ wasn't calculated. Intensities are areas, averaged over directions and for a mole of the formula as it's written. A relative one has the largest as 100, and is null where symmetry forbids the line. Brackets give the direction of the field that is absorbed. Only the main shares of the kinetic energy are given.", "The values leave out spin–orbit coupling.", "The remaining notes are on the crystal's structure and ground state.", "The gap in r²SCAN is typically 20 to 30% too narrow, by our tests.", "With spin–orbit coupling a gap in r²SCAN is usually too narrow, so it needn't be nearer the real one than the gap without."], "caution": "The crystal's structure or ground state is in some doubt; see the notes after the results.", "structure": {"cell": {"a": 9.019, "b": 9.086, "c": 9.698}, "sites": [["Te", "4a", 0.0446, 0.1529, 0.0336], ["Te", "4a", 0.0632, 0.6724, 0.9165], ["S", "4a", 0.1597, 0.4589, 0.2165], ["O", "4a", 0.0445, 0.3508, 0.1754], ["O", "4a", 0.1327, 0.5081, 0.3604], ["O", "4a", 0.1586, 0.5865, 0.1229], ["O", "4a", 0.1915, 0.6108, 0.7138], ["F", "4a", -0.0067, 0.9766, 0.6027], ["F", "4a", 0.0857, 0.9704, 0.9406], ["F", "4a", 0.0656, 0.2213, 0.7298], ["F", "4a", 0.1057, 0.2005, 0.4721], ["F", "4a", 0.1515, 0.0767, 0.1805], ["F", "4a", 0.2297, 0.2195, 0.9672]], "relaxed_in": "r²SCAN", "starting_structure": "a calculated one from the Materials Project"}, "values": {"infrared_active_lines": 114, "strongest_line_cm-1": 1086, "its_intensity_km_per_mol": 1559, "total_intensity_km_per_mol": 7732, "highest_polar_longitudinal_frequency_cm-1": 1157, "lines": [{"frequency_cm-1": 27, "symmetry": "A", "relative_intensity": null, "raman_active": true, "kinetic_energy": "Te 40%, F 36%, O 16%", "motion": "shifts TeF₃ groups"}, {"frequency_cm-1": 31, "symmetry": "A", "relative_intensity": null, "raman_active": true, "kinetic_energy": "Te 49%, F 36%", "motion": "shifts TeF₃ groups"}, {"frequency_cm-1": 38, "symmetry": "B3 (∥ a)", "relative_intensity": 0, "raman_active": true, "kinetic_energy": "Te 49%, F 39%", "motion": "shifts TeF₃ groups"}, {"frequency_cm-1": 42, "symmetry": "B3 (∥ a)", "relative_intensity": 0, "raman_active": true, "kinetic_energy": "Te 41%, F 26%, O 23%"}, {"frequency_cm-1": 43, "symmetry": "A", "relative_intensity": null, "raman_active": true, "kinetic_energy": "Te 46%, F 32%, O 17%", "motion": "shifts TeF₃ groups"}, {"frequency_cm-1": 46, "symmetry": "B1 (∥ c)", "relative_intensity": 0, "raman_active": true, "kinetic_energy": "F 41%, Te 34%, O 18%", "motion": "shifts TeF₃ groups"}, {"frequency_cm-1": 49, "symmetry": "B2 (∥ b)", "relative_intensity": 0, "raman_active": true, "kinetic_energy": "Te 50%, F 28%, O 17%", "motion": "shifts TeF₃ groups"}, {"frequency_cm-1": 51, "symmetry": "B1 (∥ c)", "relative_intensity": 0, "raman_active": true, "kinetic_energy": "Te 58%, F 35%", "motion": "shifts TeF₃ groups"}, {"frequency_cm-1": 53, "symmetry": "A", "relative_intensity": null, "raman_active": true, "kinetic_energy": "Te 55%, F 29%", "motion": "shifts TeF₃ groups"}, {"frequency_cm-1": 56, "symmetry": "B2 (∥ b)", "relative_intensity": 0, "raman_active": true, "kinetic_energy": "Te 50%, F 42%", "motion": "shifts TeF₃ groups"}, {"frequency_cm-1": 57, "symmetry": "B3 (∥ a)", "relative_intensity": 0, "raman_active": true, "kinetic_energy": "Te 62%, F 34%", "motion": "shifts TeF₃ groups"}, {"frequency_cm-1": 58, "symmetry": "B3 (∥ a)", "relative_intensity": 0, "raman_active": true, "kinetic_energy": "F 40%, Te 38%, O 21%", "motion": "shifts TeF₃ groups"}, {"frequency_cm-1": 59, "symmetry": "B1 (∥ c)", "relative_intensity": 0, "raman_active": true, "kinetic_energy": "Te 41%, F 32%, O 26%", "motion": "shifts TeF₃ groups"}, {"frequency_cm-1": 60, "symmetry": "B2 (∥ b)", "relative_intensity": 0, "raman_active": true, "kinetic_energy": "F 55%, Te 34%", "motion": "shifts TeF₃ groups"}, {"frequency_cm-1": 64, "symmetry": "B1 (∥ c)", "relative_intensity": 0, "raman_active": true, "kinetic_energy": "F 30%, Te 29%, O 29%"}, {"frequency_cm-1": 66, "symmetry": "B2 (∥ b)", "relative_intensity": 0, "raman_active": true, "kinetic_energy": "Te 48%, F 37%", "motion": "shifts TeF₃ groups"}, {"frequency_cm-1": 66, "symmetry": "A", "relative_intensity": null, "raman_active": true, "kinetic_energy": "F 52%, Te 32%", "motion": "shifts TeF₃ groups"}, {"frequency_cm-1": 69, "symmetry": "A", "relative_intensity": null, "raman_active": true, "kinetic_energy": "F 42%, Te 41%", "motion": "shifts TeF₃ groups"}, {"frequency_cm-1": 70, "symmetry": "B1 (∥ c)", "relative_intensity": 0, "raman_active": true, "kinetic_energy": "F 51%, O 23%, Te 22%"}, {"frequency_cm-1": 74, "symmetry": "B2 (∥ b)", "relative_intensity": 0, "raman_active": true, "kinetic_energy": "F 53%, O 28%, Te 16%"}, {"frequency_cm-1": 76, "symmetry": "B3 (∥ a)", "relative_intensity": 0, "raman_active": true, "kinetic_energy": "F 50%, Te 43%", "motion": "shifts TeF₃ groups"}, {"frequency_cm-1": 80, "symmetry": "A", "relative_intensity": null, "raman_active": true, "kinetic_energy": "O 38%, F 28%, Te 25%"}, {"frequency_cm-1": 82, "symmetry": "B2 (∥ b)", "relative_intensity": 0, "raman_active": true, "kinetic_energy": "Te 39%, F 39%, O 21%", "motion": "shifts TeF₃ groups"}, {"frequency_cm-1": 85, "symmetry": "B1 (∥ c)", "relative_intensity": 0, "raman_active": true, "kinetic_energy": "F 47%, Te 38%", "motion": "shifts TeF₃ groups"}, {"frequency_cm-1": 85, "symmetry": "B3 (∥ a)", "relative_intensity": 0, "raman_active": true, "kinetic_energy": "F 60%, O 23%"}, {"frequency_cm-1": 87, "symmetry": "A", "relative_intensity": null, "raman_active": true, "kinetic_energy": "F 48%, O 27%, Te 19%"}, {"frequency_cm-1": 92, "symmetry": "B1 (∥ c)", "relative_intensity": 0, "raman_active": true, "kinetic_energy": "F 57%, O 26%"}, {"frequency_cm-1": 93, "symmetry": "B3 (∥ a)", "relative_intensity": 0, "raman_active": true, "kinetic_energy": "F 53%, O 35%"}, {"frequency_cm-1": 99, "symmetry": "B2 (∥ b)", "relative_intensity": 0, "raman_active": true, "kinetic_energy": "O 39%, F 38%"}, {"frequency_cm-1": 100, "symmetry": "A", "relative_intensity": null, "raman_active": true, "kinetic_energy": "F 41%, Te 27%, O 24%"}, {"frequency_cm-1": 103, "symmetry": "B1 (∥ c)", "relative_intensity": 0, "raman_active": true, "kinetic_energy": "F 38%, O 31%, Te 29%"}, {"frequency_cm-1": 105, "symmetry": "B3 (∥ a)", "relative_intensity": 1, "raman_active": true, "kinetic_energy": "O 38%, Te 31%, F 28%"}, {"frequency_cm-1": 113, "symmetry": "B2 (∥ b)", "relative_intensity": 1, "raman_active": true, "kinetic_energy": "F 59%, O 33%"}, {"frequency_cm-1": 114, "symmetry": "A", "relative_intensity": null, "raman_active": true, "kinetic_energy": "F 63%, Te 20%", "motion": "turns TeF₃ groups"}, {"frequency_cm-1": 117, "symmetry": "B1 (∥ c)", "relative_intensity": 0, "raman_active": true, "kinetic_energy": "F 67%, Te 19%", "motion": "turns TeF₃ groups"}, {"frequency_cm-1": 121, "symmetry": "B2 (∥ b)", "relative_intensity": 3, "raman_active": true, "kinetic_energy": "O 33%, Te 28%, F 27%"}, {"frequency_cm-1": 121, "symmetry": "B3 (∥ a)", "relative_intensity": 0, "raman_active": true, "kinetic_energy": "F 80%, Te 15%", "motion": "turns TeF₃ groups"}, {"frequency_cm-1": 125, "symmetry": "A", "relative_intensity": null, "raman_active": true, "kinetic_energy": "O 67%, F 19%", "motion": "turns SO₄ groups"}, {"frequency_cm-1": 129, "symmetry": "B3 (∥ a)", "relative_intensity": 1, "raman_active": true, "kinetic_energy": "F 73%, O 16%", "motion": "turns TeF₃ groups"}, {"frequency_cm-1": 132, "symmetry": "B1 (∥ c)", "relative_intensity": 0, "raman_active": true, "kinetic_energy": "F 68%, Te 24%", "motion": "turns TeF₃ groups"}, {"frequency_cm-1": 136, "symmetry": "B2 (∥ b)", "relative_intensity": 0, "raman_active": true, "kinetic_energy": "F 88%", "motion": "turns TeF₃ groups"}, {"frequency_cm-1": 136, "symmetry": "A", "relative_intensity": null, "raman_active": true, "kinetic_energy": "F 74%, Te 23%", "motion": "turns TeF₃ groups"}, {"frequency_cm-1": 142, "symmetry": "B1 (∥ c)", "relative_intensity": 1, "raman_active": true, "kinetic_energy": "F 53%, O 25%, Te 16%"}, {"frequency_cm-1": 144, "symmetry": "B2 (∥ b)", "relative_intensity": 0, "raman_active": true, "kinetic_energy": "F 63%, Te 31%", "motion": "turns TeF₃ groups"}, {"frequency_cm-1": 146, "symmetry": "B3 (∥ a)", "relative_intensity": 0, "raman_active": true, "kinetic_energy": "F 54%, Te 35%", "motion": "turns TeF₃ groups"}, {"frequency_cm-1": 151, "symmetry": "A", "relative_intensity": null, "raman_active": true, "kinetic_energy": "F 62%, Te 25%", "motion": "turns TeF₃ groups"}, {"frequency_cm-1": 154, "symmetry": "B3 (∥ a)", "relative_intensity": 0, "raman_active": true, "kinetic_energy": "F 70%", "motion": "turns TeF₃ groups"}, {"frequency_cm-1": 155, "symmetry": "B1 (∥ c)", "relative_intensity": 9, "raman_active": true, "kinetic_energy": "F 52%, Te 22%, O 22%", "motion": "turns TeF₃ groups"}, {"frequency_cm-1": 157, "symmetry": "B2 (∥ b)", "relative_intensity": 0, "raman_active": true, "kinetic_energy": "F 74%", "motion": "turns TeF₃ groups"}, {"frequency_cm-1": 161, "symmetry": "B1 (∥ c)", "relative_intensity": 9, "raman_active": true, "kinetic_energy": "O 46%, F 32%, Te 16%"}, {"frequency_cm-1": 163, "symmetry": "B2 (∥ b)", "relative_intensity": 0, "raman_active": true, "kinetic_energy": "O 39%, F 33%, Te 26%"}, {"frequency_cm-1": 165, "symmetry": "B2 (∥ b)", "relative_intensity": 13, "raman_active": true, "kinetic_energy": "O 40%, F 26%, Te 25%"}, {"frequency_cm-1": 167, "symmetry": "A", "relative_intensity": null, "raman_active": true, "kinetic_energy": "F 47%, O 40%"}, {"frequency_cm-1": 168, "symmetry": "B3 (∥ a)", "relative_intensity": 0, "raman_active": true, "kinetic_energy": "F 38%, O 34%, Te 19%"}, {"frequency_cm-1": 168, "symmetry": "A", "relative_intensity": null, "raman_active": true, "kinetic_energy": "F 34%, O 34%, Te 24%"}, {"frequency_cm-1": 176, "symmetry": "A", "relative_intensity": null, "raman_active": true, "kinetic_energy": "F 45%, O 34%, Te 16%"}, {"frequency_cm-1": 177, "symmetry": "B1 (∥ c)", "relative_intensity": 0, "raman_active": true, "kinetic_energy": "F 62%, O 19%, Te 19%", "motion": "turns TeF₃ groups"}, {"frequency_cm-1": 180, "symmetry": "B3 (∥ a)", "relative_intensity": 1, "raman_active": true, "kinetic_energy": "O 53%, F 28%"}, {"frequency_cm-1": 187, "symmetry": "A", "relative_intensity": null, "raman_active": true, "kinetic_energy": "F 50%, O 25%, Te 20%", "motion": "turns TeF₃ groups"}, {"frequency_cm-1": 189, "symmetry": "B2 (∥ b)", "relative_intensity": 6, "raman_active": true, "kinetic_energy": "F 48%, O 34%"}, {"frequency_cm-1": 190, "symmetry": "B1 (∥ c)", "relative_intensity": 0, "raman_active": true, "kinetic_energy": "O 53%, F 31%"}, {"frequency_cm-1": 199, "symmetry": "B3 (∥ a)", "relative_intensity": 3, "raman_active": true, "kinetic_energy": "O 52%, F 30%"}, {"frequency_cm-1": 202, "symmetry": "B1 (∥ c)", "relative_intensity": 15, "raman_active": true, "kinetic_energy": "O 47%, F 23%, Te 18%"}, {"frequency_cm-1": 213, "symmetry": "B2 (∥ b)", "relative_intensity": 0, "raman_active": true, "kinetic_energy": "O 55%, Te 16%, S 15%"}, {"frequency_cm-1": 227, "symmetry": "B1 (∥ c)", "relative_intensity": 0, "raman_active": true, "kinetic_energy": "O 48%, F 35%"}, {"frequency_cm-1": 228, "symmetry": "B3 (∥ a)", "relative_intensity": 4, "raman_active": true, "kinetic_energy": "O 48%, Te 20%, F 18%"}, {"frequency_cm-1": 228, "symmetry": "A", "relative_intensity": null, "raman_active": true, "kinetic_energy": "O 69%, F 21%", "motion": "turns SO₄ groups"}, {"frequency_cm-1": 241, "symmetry": "B2 (∥ b)", "relative_intensity": 2, "raman_active": true, "kinetic_energy": "F 61%, O 33%", "motion": "bends TeF₃ groups"}, {"frequency_cm-1": 241, "symmetry": "B3 (∥ a)", "relative_intensity": 0, "raman_active": true, "kinetic_energy": "F 53%, O 38%"}, {"frequency_cm-1": 244, "symmetry": "A", "relative_intensity": null, "raman_active": true, "kinetic_energy": "F 87%", "motion": "bends TeF₃ groups"}, {"frequency_cm-1": 251, "symmetry": "B1 (∥ c)", "relative_intensity": 3, "raman_active": true, "kinetic_energy": "F 79%", "motion": "bends TeF₃ groups"}, {"frequency_cm-1": 252, "symmetry": "B2 (∥ b)", "relative_intensity": 0, "raman_active": true, "kinetic_energy": "F 48%, O 42%"}, {"frequency_cm-1": 253, "symmetry": "B3 (∥ a)", "relative_intensity": 0, "raman_active": true, "kinetic_energy": "F 74%, O 18%", "motion": "bends TeF₃ groups"}, {"frequency_cm-1": 262, "symmetry": "B3 (∥ a)", "relative_intensity": 2, "raman_active": true, "kinetic_energy": "F 74%, O 16%", "motion": "bends TeF₃ groups"}, {"frequency_cm-1": 263, "symmetry": "B2 (∥ b)", "relative_intensity": 1, "raman_active": true, "kinetic_energy": "F 81%", "motion": "bends TeF₃ groups"}, {"frequency_cm-1": 266, "symmetry": "A", "relative_intensity": null, "raman_active": true, "kinetic_energy": "F 88%", "motion": "bends TeF₃ groups"}, {"frequency_cm-1": 268, "symmetry": "B2 (∥ b)", "relative_intensity": 0, "raman_active": true, "kinetic_energy": "F 91%", "motion": "bends TeF₃ groups"}, {"frequency_cm-1": 269, "symmetry": "A", "relative_intensity": null, "raman_active": true, "kinetic_energy": "F 83%", "motion": "bends TeF₃ groups"}, {"frequency_cm-1": 270, "symmetry": "B1 (∥ c)", "relative_intensity": 0, "raman_active": true, "kinetic_energy": "F 80%", "motion": "bends TeF₃ groups"}, {"frequency_cm-1": 273, "symmetry": "B3 (∥ a)", "relative_intensity": 0, "raman_active": true, "kinetic_energy": "F 71%", "motion": "bends TeF₃ groups"}, {"frequency_cm-1": 274, "symmetry": "B1 (∥ c)", "relative_intensity": 0, "raman_active": true, "kinetic_energy": "F 81%", "motion": "bends TeF₃ groups"}, {"frequency_cm-1": 278, "symmetry": "A", "relative_intensity": null, "raman_active": true, "kinetic_energy": "F 80%", "motion": "bends TeF₃ groups"}, {"frequency_cm-1": 283, "symmetry": "B1 (∥ c)", "relative_intensity": 0, "raman_active": true, "kinetic_energy": "F 81%", "motion": "bends TeF₃ groups"}, {"frequency_cm-1": 285, "symmetry": "B2 (∥ b)", "relative_intensity": 1, "raman_active": true, "kinetic_energy": "F 72%", "motion": "bends TeF₃ groups"}, {"frequency_cm-1": 290, "symmetry": "B3 (∥ a)", "relative_intensity": 0, "raman_active": true, "kinetic_energy": "F 78%", "motion": "bends TeF₃ groups"}, {"frequency_cm-1": 297, "symmetry": "B1 (∥ c)", "relative_intensity": 0, "raman_active": true, "kinetic_energy": "F 84%", "motion": "bends TeF₃ groups"}, {"frequency_cm-1": 298, "symmetry": "A", "relative_intensity": null, "raman_active": true, "kinetic_energy": "F 83%", "motion": "bends TeF₃ groups"}, {"frequency_cm-1": 299, "symmetry": "B3 (∥ a)", "relative_intensity": 3, "raman_active": true, "kinetic_energy": "F 86%", "motion": "bends TeF₃ groups"}, {"frequency_cm-1": 302, "symmetry": "B3 (∥ a)", "relative_intensity": 0, "raman_active": true, "kinetic_energy": "F 88%", "motion": "bends TeF₃ groups"}, {"frequency_cm-1": 303, "symmetry": "B2 (∥ b)", "relative_intensity": 0, "raman_active": true, "kinetic_energy": "F 87%", "motion": "bends TeF₃ groups"}, {"frequency_cm-1": 305, "symmetry": "B2 (∥ b)", "relative_intensity": 0, "raman_active": true, "kinetic_energy": "F 81%", "motion": "bends TeF₃ groups"}, {"frequency_cm-1": 305, "symmetry": "A", "relative_intensity": null, "raman_active": true, "kinetic_energy": "F 88%", "motion": "bends TeF₃ groups"}, {"frequency_cm-1": 310, "symmetry": "B1 (∥ c)", "relative_intensity": 0, "raman_active": true, "kinetic_energy": "F 86%", "motion": "bends TeF₃ groups"}, {"frequency_cm-1": 418, "symmetry": "B3 (∥ a)", "relative_intensity": 0, "raman_active": true, "kinetic_energy": "O 98%", "motion": "bends SO₄ groups"}, {"frequency_cm-1": 419, "symmetry": "A", "relative_intensity": null, "raman_active": true, "kinetic_energy": "O 97%", "motion": "bends SO₄ groups"}, {"frequency_cm-1": 420, "symmetry": "B2 (∥ b)", "relative_intensity": 0, "raman_active": true, "kinetic_energy": "O 97%", "motion": "bends SO₄ groups"}, {"frequency_cm-1": 423, "symmetry": "B1 (∥ c)", "relative_intensity": 0, "raman_active": true, "kinetic_energy": "O 98%", "motion": "bends SO₄ groups"}, {"frequency_cm-1": 455, "symmetry": "A", "relative_intensity": null, "raman_active": true, "kinetic_energy": "O 94%", "motion": "bends SO₄ groups"}, {"frequency_cm-1": 455, "symmetry": "B3 (∥ a)", "relative_intensity": 1, "raman_active": true, "kinetic_energy": "O 94%", "motion": "bends SO₄ groups"}, {"frequency_cm-1": 455, "symmetry": "B2 (∥ b)", "relative_intensity": 0, "raman_active": true, "kinetic_energy": "O 96%", "motion": "bends SO₄ groups"}, {"frequency_cm-1": 458, "symmetry": "B1 (∥ c)", "relative_intensity": 0, "raman_active": true, "kinetic_energy": "O 95%", "motion": "bends SO₄ groups"}, {"frequency_cm-1": 519, "symmetry": "B1 (∥ c)", "relative_intensity": 6, "raman_active": true, "kinetic_energy": "F 87%", "motion": "stretches Te–F"}, {"frequency_cm-1": 523, "symmetry": "B2 (∥ b)", "relative_intensity": 37, "raman_active": true, "kinetic_energy": "F 88%", "motion": "stretches Te–F antisymmetrically"}, {"frequency_cm-1": 523, "symmetry": "A", "relative_intensity": null, "raman_active": true, "kinetic_energy": "F 86%", "motion": "stretches Te–F"}, {"frequency_cm-1": 524, "symmetry": "B3 (∥ a)", "relative_intensity": 0, "raman_active": true, "kinetic_energy": "F 87%", "motion": "stretches Te–F"}, {"frequency_cm-1": 580, "symmetry": "B3 (∥ a)", "relative_intensity": 17, "raman_active": true, "kinetic_energy": "F 80%", "motion": "stretches Te–F antisymmetrically"}, {"frequency_cm-1": 581, "symmetry": "B1 (∥ c)", "relative_intensity": 12, "raman_active": true, "kinetic_energy": "F 57%, O 27%", "motion": "stretches Te–F antisymmetrically"}, {"frequency_cm-1": 581, "symmetry": "A", "relative_intensity": null, "raman_active": true, "kinetic_energy": "F 76%", "motion": "stretches Te–F antisymmetrically"}, {"frequency_cm-1": 582, "symmetry": "B2 (∥ b)", "relative_intensity": 5, "raman_active": true, "kinetic_energy": "F 50%, O 33%"}, {"frequency_cm-1": 588, "symmetry": "A", "relative_intensity": null, "raman_active": true, "kinetic_energy": "F 78%", "motion": "stretches Te–F antisymmetrically"}, {"frequency_cm-1": 590, "symmetry": "B3 (∥ a)", "relative_intensity": 0, "raman_active": true, "kinetic_energy": "O 53%, F 27%, S 15%", "motion": "bends SO₄ groups"}, {"frequency_cm-1": 591, "symmetry": "A", "relative_intensity": null, "raman_active": true, "kinetic_energy": "O 63%, S 20%", "motion": "bends SO₄ groups"}, {"frequency_cm-1": 592, "symmetry": "B2 (∥ b)", "relative_intensity": 1, "raman_active": true, "kinetic_energy": "F 48%, O 35%"}, {"frequency_cm-1": 594, "symmetry": "B1 (∥ c)", "relative_intensity": 23, "raman_active": true, "kinetic_energy": "F 56%, O 28%", "motion": "stretches Te–F antisymmetrically"}, {"frequency_cm-1": 595, "symmetry": "B3 (∥ a)", "relative_intensity": 0, "raman_active": true, "kinetic_energy": "F 75%", "motion": "stretches Te–F antisymmetrically"}, {"frequency_cm-1": 600, "symmetry": "B1 (∥ c)", "relative_intensity": 0, "raman_active": true, "kinetic_energy": "O 52%, F 33%", "motion": "bends SO₄ groups"}, {"frequency_cm-1": 601, "symmetry": "B2 (∥ b)", "relative_intensity": 3, "raman_active": true, "kinetic_energy": "O 42%, F 39%"}, {"frequency_cm-1": 602, "symmetry": "A", "relative_intensity": null, "raman_active": true, "kinetic_energy": "F 58%, O 27%", "motion": "stretches Te–F"}, {"frequency_cm-1": 606, "symmetry": "B1 (∥ c)", "relative_intensity": 0, "raman_active": true, "kinetic_energy": "O 67%, S 20%", "motion": "bends SO₄ groups"}, {"frequency_cm-1": 608, "symmetry": "B3 (∥ a)", "relative_intensity": 0, "raman_active": true, "kinetic_energy": "O 75%, S 18%", "motion": "bends SO₄ groups"}, {"frequency_cm-1": 608, "symmetry": "A", "relative_intensity": null, "raman_active": true, "kinetic_energy": "O 49%, F 34%", "motion": "bends SO₄ groups"}, {"frequency_cm-1": 608, "symmetry": "B2 (∥ b)", "relative_intensity": 4, "raman_active": true, "kinetic_energy": "O 53%, F 29%", "motion": "bends SO₄ groups"}, {"frequency_cm-1": 610, "symmetry": "B3 (∥ a)", "relative_intensity": 17, "raman_active": true, "kinetic_energy": "F 59%, O 24%", "motion": "stretches Te–F"}, {"frequency_cm-1": 614, "symmetry": "B1 (∥ c)", "relative_intensity": 2, "raman_active": true, "kinetic_energy": "F 41%, O 40%"}, {"frequency_cm-1": 618, "symmetry": "A", "relative_intensity": null, "raman_active": true, "kinetic_energy": "O 64%, S 18%, F 15%", "motion": "bends SO₄ groups"}, {"frequency_cm-1": 620, "symmetry": "B2 (∥ b)", "relative_intensity": 0, "raman_active": true, "kinetic_energy": "F 66%, O 19%", "motion": "stretches Te–F"}, {"frequency_cm-1": 627, "symmetry": "B3 (∥ a)", "relative_intensity": 1, "raman_active": true, "kinetic_energy": "O 62%, F 21%", "motion": "bends SO₄ groups"}, {"frequency_cm-1": 631, "symmetry": "B2 (∥ b)", "relative_intensity": 0, "raman_active": true, "kinetic_energy": "O 49%, F 35%", "motion": "bends SO₄ groups"}, {"frequency_cm-1": 634, "symmetry": "B1 (∥ c)", "relative_intensity": 0, "raman_active": true, "kinetic_energy": "F 74%", "motion": "stretches Te–F antisymmetrically"}, {"frequency_cm-1": 654, "symmetry": "B2 (∥ b)", "relative_intensity": 1, "raman_active": true, "kinetic_energy": "F 85%", "motion": "stretches Te–F"}, {"frequency_cm-1": 654, "symmetry": "A", "relative_intensity": null, "raman_active": true, "kinetic_energy": "F 81%", "motion": "stretches Te–F"}, {"frequency_cm-1": 654, "symmetry": "B3 (∥ a)", "relative_intensity": 1, "raman_active": true, "kinetic_energy": "F 85%", "motion": "stretches Te–F"}, {"frequency_cm-1": 654, "symmetry": "B1 (∥ c)", "relative_intensity": 0, "raman_active": true, "kinetic_energy": "F 80%", "motion": "stretches Te–F"}, {"frequency_cm-1": 662, "symmetry": "B3 (∥ a)", "relative_intensity": 2, "raman_active": true, "kinetic_energy": "F 86%", "motion": "stretches Te–F"}, {"frequency_cm-1": 664, "symmetry": "A", "relative_intensity": null, "raman_active": true, "kinetic_energy": "F 83%", "motion": "stretches Te–F"}, {"frequency_cm-1": 666, "symmetry": "B2 (∥ b)", "relative_intensity": 0, "raman_active": true, "kinetic_energy": "F 85%", "motion": "stretches Te–F"}, {"frequency_cm-1": 671, "symmetry": "B1 (∥ c)", "relative_intensity": 0, "raman_active": true, "kinetic_energy": "F 82%", "motion": "stretches Te–F"}, {"frequency_cm-1": 984, "symmetry": "B3 (∥ a)", "relative_intensity": 2, "raman_active": true, "kinetic_energy": "O 99%", "motion": "stretches S–O symmetrically"}, {"frequency_cm-1": 987, "symmetry": "B1 (∥ c)", "relative_intensity": 0, "raman_active": true, "kinetic_energy": "O 98%", "motion": "stretches S–O symmetrically"}, {"frequency_cm-1": 988, "symmetry": "B2 (∥ b)", "relative_intensity": 2, "raman_active": true, "kinetic_energy": "O 99%", "motion": "stretches S–O symmetrically"}, {"frequency_cm-1": 989, "symmetry": "A", "relative_intensity": null, "raman_active": true, "kinetic_energy": "O 99%", "motion": "stretches S–O symmetrically"}, {"frequency_cm-1": 1037, "symmetry": "A", "relative_intensity": null, "raman_active": true, "kinetic_energy": "O 53%, S 46%", "motion": "stretches S–O antisymmetrically"}, {"frequency_cm-1": 1039, "symmetry": "B2 (∥ b)", "relative_intensity": 67, "raman_active": true, "kinetic_energy": "O 53%, S 46%", "motion": "stretches S–O antisymmetrically"}, {"frequency_cm-1": 1047, "symmetry": "B3 (∥ a)", "relative_intensity": 58, "raman_active": true, "kinetic_energy": "O 55%, S 44%", "motion": "stretches S–O antisymmetrically"}, {"frequency_cm-1": 1056, "symmetry": "B1 (∥ c)", "relative_intensity": 0, "raman_active": true, "kinetic_energy": "O 54%, S 45%", "motion": "stretches S–O antisymmetrically"}, {"frequency_cm-1": 1061, "symmetry": "A", "relative_intensity": null, "raman_active": true, "kinetic_energy": "O 54%, S 45%", "motion": "stretches S–O antisymmetrically"}, {"frequency_cm-1": 1086, "symmetry": "B1 (∥ c)", "relative_intensity": 100, "raman_active": true, "kinetic_energy": "O 54%, S 45%", "motion": "stretches S–O antisymmetrically"}, {"frequency_cm-1": 1087, "symmetry": "B2 (∥ b)", "relative_intensity": 6, "raman_active": true, "kinetic_energy": "O 54%, S 44%", "motion": "stretches S–O antisymmetrically"}, {"frequency_cm-1": 1091, "symmetry": "B1 (∥ c)", "relative_intensity": 0, "raman_active": true, "kinetic_energy": "O 55%, S 44%", "motion": "stretches S–O antisymmetrically"}, {"frequency_cm-1": 1093, "symmetry": "A", "relative_intensity": null, "raman_active": true, "kinetic_energy": "O 55%, S 44%", "motion": "stretches S–O antisymmetrically"}, {"frequency_cm-1": 1113, "symmetry": "B3 (∥ a)", "relative_intensity": 0, "raman_active": true, "kinetic_energy": "O 54%, S 45%", "motion": "stretches S–O antisymmetrically"}, {"frequency_cm-1": 1126, "symmetry": "B2 (∥ b)", "relative_intensity": 22, "raman_active": true, "kinetic_energy": "O 55%, S 44%", "motion": "stretches S–O antisymmetrically"}, {"frequency_cm-1": 1144, "symmetry": "B3 (∥ a)", "relative_intensity": 7, "raman_active": true, "kinetic_energy": "O 54%, S 45%", "motion": "stretches S–O antisymmetrically"}]}, "ground_state": {"method": "r²SCAN", "program": "dft", "energy_above_hull_meV_per_atom": 0, "magnetic_order": "none"}, "notes_on_the_results": {"notes": ["The Born charges, as means over directions and each element's atoms, are 4.49 for Te, 4.19 for S, −1.83 for O and −0.98 for F. A line's dipole needn't follow from the mean Born charges, since their principal values run from 3.20 to 5.78 for Te, from −3.74 to −0.75 for O and from −2.72 to −0.36 for F.", "The remaining notes are on the crystal's structure and ground state.", "The ground state's band edges weren't searched for again with spin–orbit coupling, so its gap with that may be too wide."]}, "run_times": {"this_property": ["r²SCAN DFPT Γ-point phonons, permittivity and Born charges with their ground state (52 atoms, 3×3×3 k-mesh, further k-points of its own for the field's response): 9.3 min on 16 vCPUs (AMD EPYC)."]}}